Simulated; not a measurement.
{"step": "Ru(Me-amd)2(CO)2* → Ru(Me-amd)2(CO)* + CO*", "covered_by": "O*, 8 in the cell, or 5.0 a nm²", "abbreviations": {"Me-amd": "N,N'-dimethylacetamidinate, C4H9N2"}, "face": "Ru(0001)", "about": "Part of a network of reactions for the thermal atomic layer deposition of Ru on itself. The slab was cut from the crystal at rev-vdW-DF2's lattice (a = 2.711, c = 4.276 Å), and is 6.4 Å thick, with its lowest 50% of atoms held. In rev-vdW-DF2's tests of this slab with Cl, CO and an adatom, a finer k-mesh than the energies' moved an energy of adsorption by up to 0.01 eV (0.5%), a wider cell (where the site was the same) by 0.01 eV (0.6%), and more held layers by 0.07 eV (3.3%), where the percentages are of those energies' mean size.", "method": "Plane-wave PAW DFT in our DFT code. rev-vdW-DF2 made the structures and vibrations, from starts that learned potentials proposed, and r²SCAN+rVV10, optB88-vdW and RPBE are single points on those structures. optB88-vdW is close kin to rev-vdW-DF2, so their agreement shows little. RPBE has no dispersion, so it binds large fragments too weakly, to the slab and to each other. A star marks what is adsorbed. Energies are electronic, with no zero-point energy unless they say so. PET-MAD ran with D3 dispersion. The slab is Ru100, with its lowest 50 atoms held, in a cell of 1.59 nm² by 25 Å, with a dipole correction. Its k-mesh is 2×2 shifted for structures and 3×3 shifted for energies, which are extrapolated from a Gaussian smearing of 0.2 eV. Each energy had a search for lower electronic states. rev-vdW-DF2's also tested for a magnet, and the other methods have spin only where it found one. In a bond or a structure the slab's atoms are marked (s) and the layer's (l), and z is from the slab's highest atom under the layer alone. Atoms count as bonded within 1.22 times the sum of their covalent radii plus 0.1 Å, and hollows of different stacking aren't told apart. Wavenumbers are with the slab held still, so by the reduced mass the stretch of a bond to one of its atoms is too low, by up to about half where that atom is much the lighter. The layer is held still too, so the stretch of a heavy atom's bond to one of its light atoms can be several times too low. The layer's copies are spectators, and whatever the equation names is added to them. Every structure has that same count, which stay whole on the slab but are arranged anew, and its energy is taken against the layer alone, as its own search arranged it, which needn't be the lowest way. What is added can squeeze the spectators into the rest of a small cell, which can cost more than on a wide face at this coverage. Only a metal atom that is added, bare or in a complex, may bond to spectators, and not if one of its ligands is their like. Any other bond to one counts as another species, and so as another step. Whether such a layer would form, or last at a process's temperature, isn't tested here. Each reactant and product is at its lowest found, in a cell of its own with the whole layer. But Ru(Me-amd)2(CO)2* was sought by landing the free molecule, so a lower form may lie behind a barrier. A path may pass through such a form, and the values still count from the given one.", "the_layer_alone_in_rev-vdW-DF2": {"copies_by_their_bonds": {"O to 3 Ru": 8}}, "search": "The learned potential PET-MAD began 18 scans and 40 guesses with the bonds half made, tried tops in 64 further arrangements of the spectators, and refined the lowest. A further search put DFT's top on the clean face among the spectators. Another search began from a low pose of Ru(Me-amd)2(CO)2* that DFT had relaxed. DFT tried only the lowest few paths, and a lower one may exist. Moves between sites, of the spectators too, are taken to be faster than the step.", "known_errors": ["Against 15 barriers of small molecules on Ru, Rh, Ir and NiAl, derived from measurements (three are those of functionals that match molecular beams, one of them RPBE), the mean absolute error was 0.41 eV (46% of the mean size) in rev-vdW-DF2, 0.50 (55%) in r²SCAN+rVV10, 0.35 (39%) in optB88-vdW and 0.16 (18%) in RPBE. On average rev-vdW-DF2 put the 7 from the gas 0.56 eV (77%) too low, the 5 splittings on the surface 0.29 eV (31%) too low and the 3 recombinations 0.28 eV (22%) too high. In rev-vdW-DF2, 29 differences between them of over 0.2 eV (0.87 on average) were 58% off, and 86% had the right sign. So rev-vdW-DF2 missed our pass mark (0.2 eV and 25%, with differences under 50% off and 85% right in sign). RPBE met it. Trends between faces are barely tested. No measured case had a halogen, a precursor or a large ligand, or was on Mo or a silicide.", "In all 26 whole reactions that were checked against tabulated enthalpies (of metal halides, carbonyls and RuO₄), all four methods put the way from the gaseous precursor to the film too far uphill, by a mean 1.6 to 1.9 eV a molecule (47% to 57% of the mean size). Their spread doesn't show this error, and how it's shared among the steps is unknown.", "That check is of clean faces. Among spectators only two values were checked, water's binding among O on Ru and CO's barrier to burning among O on Rh (with 0.44 of a layer, against the measured 0.5), and the mean absolute error was 0.18 eV (20% of the mean size) in rev-vdW-DF2, 0.33 (37%) in r²SCAN+rVV10, 0.18 (21%) in optB88-vdW and 0.27 (30%) in RPBE. These are too few for a pass.", "A lower arrangement may exist. A fragment that is no step's reactant has seldom had such a start.", "Of 161 random states and tops on covered faces, a search twice as long from another seed found one lower by over 0.1 eV for 29 (18%), by 1.12 eV at most, and only a higher one for 25. It found one for 1 of the 2 that had none.", "In 14 random cases with no spin in the narrower cells, VASP's r²SCAN+rVV10 gave the saddles' heights over their two ends within 0.008 eV of this program's on average (1.0% of their mean size), and 0.04 eV at worst."], "outcome": "The top is a saddle that was converged on DFT's forces, with a negative curvature along its mode. DFT relaxations from its two sides gave the structures before and after it. Those could stop at 0.05 eV/Å, so either may be a shelf and no true minimum.", "top_above_the_reactants_eV": {"covered": {"rev-vdW-DF2": 0.46, "r²SCAN+rVV10": 0.51, "optB88-vdW": 0.48, "RPBE": 0.47, "range": "0.05 eV, 10% of their mean size (0.05 eV without RPBE)"}, "clean": {"rev-vdW-DF2": 0.25, "r²SCAN+rVV10": 0.33, "optB88-vdW": 0.25, "RPBE": 0.36}}, "top_above_the_free_molecule_eV": {"covered": {"rev-vdW-DF2": -3.37, "r²SCAN+rVV10": -4.04, "optB88-vdW": -3.28, "RPBE": 0.82, "range": "4.86 eV, 169% of their mean size (0.76 eV without RPBE)", "signs": "differ, but only by RPBE's"}, "clean": {"rev-vdW-DF2": -4.47, "r²SCAN+rVV10": -5.19, "optB88-vdW": -4.36, "RPBE": -0.43}}, "rise_of_the_top_from_the_clean_face_eV": {"rev-vdW-DF2": 1.1, "r²SCAN+rVV10": 1.15, "optB88-vdW": 1.08, "RPBE": 1.25, "range": "0.17 eV, 15% of their mean size (0.07 eV without RPBE)", "signs": "agree"}, "entrance": "PET-MAD pressed the molecule through the layer onto the slab and lifted it off in several ways, and DFT relaxed only the highest point of the lowest one or two, with the height of its centre held and springs that keep its bonds from stretching far, which can raise it. A point whose layer then moved by over 0.8 Å is passed over, so the easiest way in may be lower. It lay 1.9 Å from the slab, and at -0.83 eV against the free molecule in rev-vdW-DF2. So no clear barrier over the gas was seen, but the potential may hide one further in. In rev-vdW-DF2 it takes 1.1 eV/Å to hold it there, so it's on a steep slope, and the top lies elsewhere.", "rates": {"about": "By transition-state theory, at kT/h over the highest in free energy of the top and the two sides, with no tunnelling, diffusion or count of equivalent paths. Where two fragments meet, a constant is per site, and is to be multiplied by both coverages. The adsorbate's atoms vibrate harmonically on a rigid slab, with imaginary modes and those under 50 cm⁻¹ raised to that, which understates the entropy of what is loosely bound. They leave out the layer's own vibrations and the entropy of its arrangements. The products apart have no energy here, so no rise to them is counted.", "°C": [200, 300, 400], "forward": {"rev-vdW-DF2_zero_point_change_to_the_top_eV": -0.04, "rev-vdW-DF2_prefactor_over_the_top_at_300_°C_per_s": "1.1e+13", "log10_rate_constant_per_s": {"rev-vdW-DF2": [8.5, 9.4, 9.9], "r²SCAN+rVV10": [8.0, 8.9, 9.6], "optB88-vdW": [8.4, 9.2, 9.8], "RPBE": [8.4, 9.3, 9.9], "range": [0.5, 0.5, 0.3], "range_without_RPBE": [0.5, 0.5, 0.3]}}, "from_the_gas": {"about": "Of an ideal gas that is trapped at every collision, and then either leaves or takes this step, on 15 sites a nm². It assumes a free way to where the path begins, which may be a ready hole in the layer, so the real chance may be orders of magnitude lower.", "collisions_per_site_and_s_at_10_Pa": [4500.0, 4100.0, 3700.0], "log10_chance_per_collision_if_the_way_in_is_free": {"rev-vdW-DF2": [0.0, 0.0, 0.0], "r²SCAN+rVV10": [0.0, 0.0, 0.0], "optB88-vdW": [0.0, 0.0, 0.0], "RPBE": [-20.9, -19.4, -18.2], "range": [20.9, 19.4, 18.2], "range_without_RPBE": [0.0, 0.0, 0.0]}}}, "in_rev-vdW-DF2": {"apart": {"Ru(Me-amd)2(CO)2*": "Ru to 2 Ru; N to 1 Ru (×3); N to 2 Ru; C to 1 Ru"}, "along_the_path": {"before": {"eV_against_the_top_on_the_structures_mesh": -0.36, "parting_Ru1–C34_Å": 2.01, "bonded": "Ru to 2 Ru; N to 1 Ru (×3); H to 1 Ru; N to 2 Ru; C to 1 Ru"}, "top": {"eV_against_the_top_on_the_structures_mesh": 0.0, "parting_Ru1–C34_Å": 2.71, "bonded": "Ru to 2 Ru; N to 1 Ru (×3); H to 1 Ru; N to 2 Ru; C to 2 Ru"}, "after": {"eV_against_the_top_on_the_structures_mesh": -0.46, "parting_Ru1–C34_Å": 4.29, "bonded": "Ru to 3 Ru; N to 1 Ru (×3); H to 1 Ru; N to 2 Ru; C to 3 Ru"}}, "at_the_top": {"bonds_to_the_slab_Å": {"Ru1–Ru(s)": [2.77, 2.78], "N6–Ru(s)": [2.1], "N12–Ru(s)": [2.18], "H18–Ru(s)": [1.96], "N21–Ru(s)": [2.13, 2.21], "N27–Ru(s)": [2.14], "C34–Ru(s)": [1.93, 2.39]}, "own_bonds_Å": {"C2–N6": 1.47, "N6–C7": 1.33, "C7–C8": 1.51, "Ru1–N12": 2.15, "C7–N12": 1.4, "N12–C13": 1.49, "C17–N21": 1.47, "Ru1–C22": 2.1, "N21–C22": 1.43, "C22–C23": 1.51, "Ru1–N27": 2.16, "C22–N27": 1.39, "N27–C28": 1.47, "Ru1–C32": 1.84, "C32–O33": 1.17, "C34–O35": 1.18}, "bader_charge_e": -0.75, "bader_charges_e": {"Ru1": 0.67, "C2": 0.32, "N6": -1.07, "C7": 0.89, "C8": 0.02, "N12": -1.02, "C13": 0.29, "C17": 0.3, "N21": -0.96, "C22": 0.63, "C23": 0.03, "N27": -1.01, "C28": 0.31, "C32": 0.84, "O33": -1.13, "C34": 0.73, "O35": -1.09}, "work_function_eV": {"the_layer_alone": 5.69, "with_it": 4.56}, "wavenumbers_cm-1": "228i 49 56 65 73 92 100 106 125 137 138 143 163 171 191 211 219 223 226 235 244 249 270 278 290 303 309 374 381 388 400 406 415 433 453 469 495 507 510 520 540 549 569 593 598 760 777 915 936 987 995 1003 1007 1039 1055 1067 1077 1080 1083 1087 1092 1107 1124 1214 1263 1305 1319 1347 1357 1361 1387 1392 1392 1394 1407 1412 1416 1420 1426 1430 1438 1451 1461 1470 1504 1816 1903 2646 2823 2919 2925 2937 2939 2941 2945 2981 2991 3007 3010 3014 3036 3039 3040 3073 3093", "to_the_nearest_spectators_Å": ["H14–O(l) 2.50", "H16–O(l) 2.80", "N21–O(l) 2.91"], "structure_Å": "Ru1 0.00 0.00 2.34; C2 -3.75 2.50 2.73; H3 -4.60 2.23 2.07; H4 -3.87 1.91 3.65; H5 -3.86 3.57 2.97; N6 -2.48 2.25 2.03; C7 -1.37 2.28 2.76; C8 -1.45 2.64 4.22; H9 -0.56 2.34 4.78; H10 -1.56 3.73 4.32; H11 -2.31 2.18 4.71; N12 -0.12 2.13 2.16; C13 0.99 2.85 2.85; H14 1.93 2.57 2.38; H15 1.06 2.60 3.91; H16 0.85 3.94 2.74; C17 -3.34 -0.76 2.40; H18 -3.99 -0.08 1.78; H19 -3.04 -0.11 3.24; H20 -3.99 -1.58 2.74; N21 -2.15 -1.27 1.69; C22 -1.16 -1.72 2.63; C23 -1.63 -2.32 3.93; H24 -2.14 -3.28 3.71; H25 -0.79 -2.51 4.60; H26 -2.33 -1.67 4.46; N27 0.03 -2.14 2.04; C28 0.93 -2.97 2.86; H29 1.07 -2.56 3.87; H30 1.92 -3.00 2.38; H31 0.55 -4.00 2.91; C32 0.71 0.01 4.03; O33 1.13 0.02 5.12; C34 2.61 -0.38 1.67; O35 3.17 -0.53 2.70; Ru(s) -1.31 -0.25 -0.09; Ru(s) 1.57 -0.19 0.05; Ru(s) -2.60 2.16 -0.07; Ru(s) 0.12 2.18 -0.01; Ru(s) -3.95 -0.15 -0.18; Ru(s) -2.60 -2.49 0.00; Ru(s) 0.17 -2.51 -0.07; Ru(s) 4.21 -0.22 -0.09; O(l) 4.12 2.91 1.22; O(l) 2.73 5.27 1.15; O(l) -2.54 -4.11 1.20"}}, "notes": ["In RPBE the reactant lies above the free molecule at this structure, so barriers and rates from that state mean little there."], "run_times": ["a search for a fragment's layers with the learned potential PET-MAD (137 atoms): 3,325 s on 16 vCPUs (AMD EPYC).", "anneals by molecular dynamics, and relaxations with a learned potential, and not DFT (108 atoms): 91 s on one shared H100.", "relaxations with a learned potential, and not DFT (108 atoms): 1 s on one shared H100.", "rev-vdW-DF2 relaxation of a slab in our DFT code, 4 runs (108 atoms): 76 to 169 s each on 16 vCPUs (AMD EPYC).", "rev-vdW-DF2 single point on a slab in our DFT code, with a search for lower electronic states, 4 runs (108 to 143 atoms): 48 to 3,031 s each on 16 vCPUs (AMD EPYC, Intel Xeon).", "a search for a fragment's poses with the learned potential PET-MAD (135 atoms): 962 s on 16 vCPUs (AMD EPYC).", "a search for a step's saddles with the learned potential PET-MAD, 4 runs (135 to 143 atoms): 328 to 2,979 s each on 16 vCPUs (AMD EPYC, Intel Xeon).", "a search for a fragment's poses among spectators with the learned potential PET-MAD (143 atoms): 2,121 s on 16 vCPUs (AMD EPYC).", "rev-vdW-DF2 search for a saddle and its ends in our DFT code, with the learned potential PET-MAD choosing the steps, 2 runs (143 atoms): 2,182 to 3,041 s each on 16 vCPUs (AMD EPYC, Intel Xeon).", "r²SCAN+rVV10 single point on a slab in our DFT code, with a search for lower electronic states, 2 runs (108 to 143 atoms): 403 to 471 s each on 16 vCPUs (AMD EPYC).", "optB88-vdW single point on a slab in our DFT code, with a search for lower electronic states, 2 runs (108 to 143 atoms): 111 to 214 s each on 16 vCPUs (AMD EPYC).", "RPBE single point on a slab in our DFT code, with a search for lower electronic states, 2 runs (108 to 143 atoms): 74 to 89 s each on 16 vCPUs (AMD EPYC).", "rev-vdW-DF2 force constants of an adsorbate by finite differences in our DFT code, 6 runs (143 atoms): 1,667 to 2,924 s each on 16 vCPUs (AMD EPYC, Intel Xeon)."]}